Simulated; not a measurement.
{"formula": "BaSnSeS", "space_group": "P6_3mc", "property": "band gap under pressure", "method": {"name": "r²SCAN+rVV10, from cells of slightly less and more volume with the shape and atoms relaxed, at 0 K", "program": "dft", "known_error": "In our tests of r²SCAN on nine mostly stiff crystals without moments, the gap's dE/d ln V was on average 1.0 eV from the measured one and its dE/dP 7 meV per GPa, though a soft crystal's error per GPa can be many times that."}, "notes": ["The slopes leave out spin–orbit coupling, which can change them."], "caution": "Some of these results are doubtful; see the notes after them.", "values": {"gap_slope_with_pressure_meV_per_GPa": -117, "gap_slope_with_log_volume_eV": 4.04, "least_direct_gap_slope_with_log_volume_eV": 2.15, "hydrostatic_bulk_modulus_GPa": 34.4}, "structure": {"cell": {"a": 5.077, "c": 11.851}, "sites": [["Ba", "2b", "1/3", "2/3", 0], ["Sn", "2a", 0, 0, 0.2239], ["Se", "2b", "1/3", "2/3", 0.6984], ["S", "2a", 0, 0, 0.4322]], "relaxed_in": "r²SCAN+rVV10", "starting_structure": "a calculated one from the Alexandria database"}, "ground_state": {"method": "r²SCAN+rVV10", "program": "dft", "energy_above_hull_meV_per_atom": 147, "band_gap_eV": 0.88, "band_gap_with_spin_orbit_eV": 0.8, "magnetic_order": "none"}, "notes_on_the_results": {"notes": ["With 2% less and more volume (steps of 0.02 in ln V), and the shape and atoms relaxed, the pressure changes by +0.72 and −0.65 GPa, which is a bulk modulus of 34.4 GPa. Each 1% of volume changes a by 0.29% and c by 0.43%.", "The r²SCAN+rVV10 gap changes by −81 meV when squeezed and by +80 meV when stretched, so dE/d ln V is 4.04 eV and dE/dP is −117.3 meV per GPa.", "The least direct gap changes by −44 meV when squeezed and by +42 meV when stretched, so its dE/d ln V is 2.15 eV and its dE/dP is −62.3 meV per GPa.", "In this method a strain lowers the structure's energy, so it is mechanically unstable, and these results are for it with its symmetry kept.", "The remaining notes are on the crystal's structure and ground state.", "At its size, the gap in r²SCAN+rVV10 is typically 20 to 40% too narrow, by our tests, and can be under half the real one."]}, "run_times": {"this_property": ["r²SCAN+rVV10 relaxation in a fixed cell, 5 runs (8 atoms, 256 k-points): from 9 s (3 steps) to 13 s (4 steps) on 16 vCPUs (AMD EPYC), summing to 55 s.", "r²SCAN+rVV10 single point with band energies, 3 runs (8 atoms, bands at 29 k-points): from 14 s (50 k-points) to 17 s (108 k-points) on 4 vCPUs (AMD EPYC), summing to 46 s.", "Together these used 18 vCPU-minutes."]}}